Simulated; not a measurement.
{"formula": "Ce2BeS4", "space_group": "P2_1/m", "property": "refractive index and optical absorption", "method": {"name": "r²SCAN by independent particles, moved to HSE06's gap, without excitons, local fields, phonons or spin–orbit coupling", "program": "dft", "known_error": "We have no test on magnets, and in our tests on 54 other crystals with direct gaps over 1.2 eV, it missed the refractive index measured below the gap by 3% on average."}, "notes": ["Spin–orbit coupling, which is left out, splits a partly filled f shell, and may change the gap and this spectrum markedly.", "The onsets share the error of HSE06's gap. We have no test on such magnets, and in our tests on 44 magnetic insulators of 3d metals HSE06 missed the measured gap by 0.7 eV on average.", "The remaining notes are on the crystal's structure and ground state.", "r²SCAN leaves the 4f electron of trivalent Ce at the Fermi level, which can make an insulator a metal. A partly filled 4f shell has several states in r²SCAN, and a calculation can end in one that is up to 0.1 eV per atom above the lowest.", "Beside the open 4f shell of trivalent Ce, Eu or Yb, the gap in r²SCAN usually opens at the 4f levels, and was 4 to 8 times too narrow in our tests on five oxides.", "r²SCAN can choose the wrong magnetic order, or give one to a crystal that really has none."], "caution": "Some of these results are doubtful; see the notes after them.", "structure": {"cell": {"a": 6.304, "b": 6.376, "c": 7.914, "beta": 108.41}, "sites": [["Ce", "2e", 0.2226, 0.25, 0.0523], ["Ce", "2e", 0.2656, 0.25, 0.5684], ["Be", "2e", 0.7716, 0.25, 0.1994], ["S", "2e", 0.5751, 0.25, 0.3739], ["S", "2e", 0.5938, 0.25, 0.9211], ["S", "4f", 0.0057, -0.0008, 0.7403]], "relaxed_in": "r²SCAN", "starting_structure": "a calculated one from the Alexandria database"}, "values": {"refractive_index_at_long_wavelengths": 2.46, "electronic_permittivity": 6.03, "refractive_index_at_589_nm": 2.63, "refractive_index_at_589_nm_by_polarisation": {"at 31° from b": 2.53, "at 29° from a": 2.58, "at 13° from c": 2.77}, "birefringence_at_long_wavelengths": 0.136, "birefringence_at_589_nm": 0.241, "abbe_number": null, "onset_of_direct_absorption_at_1_per_μm_eV": 1.93, "onset_above_band_gap_eV": 0.42, "onset_of_direct_absorption_at_10_per_μm_eV": 3.97, "direct_absorption_at_589_nm_per_μm": 2.6, "efficiency_of_an_ideal_solar_cell_0.5_μm_thick_by_direct_absorption_percent": 17.0}, "ground_state": {"method": "r²SCAN", "program": "dft", "energy_above_hull_meV_per_atom": 55, "magnetic_order": "antiferromagnetic"}, "notes_on_the_results": {"notes": ["Every transition is moved up by 1.58 eV, which makes the least direct gap 1.92 eV, as in HSE06. The band gap in HSE06 is 1.51 eV, and without phonons nothing is absorbed between the two.", "The transition across r²SCAN's least direct gap is weak: its Kane energy 2|p|²/m is 0.06 eV, as a mean over polarisations. That is summed over the 2 transitions within about 0.03 eV of the lowest. The first transition at that point whose mean Kane energy is 1 eV or more lies 2.41 eV higher.", "Some polarisation reaches 1 per μm at 1.92 eV, and at 2.29 eV all of them do, a spread of 0.37 eV. The first polarisation lies at 44° from b and the last at 34° from a, 83° apart.", "Up to 9 eV, the mean ε₂, smoothed by 0.1 eV, has peaks of 0.78 at 2.3 eV and 9.5 at 6.9 eV.", "Light of 589 nm lies above the direct gap, so the index there is the real part of a complex one, which we haven't tested and which can change fast with the wavelength. The mean index doesn't rise from 656 nm to 486, where it is 2.65 and 2.57, so it has no Abbe number.", "Sunlight (AM1.5G) offers 28.6 mA/cm² above the band gap of 1.51 eV, of which a film 500 nm thick on a mirror, with no reflection at its front, absorbs 15.4 by direct transitions. With only the radiative loss of a perfect absorber with that gap, a film's efficiency would be 17.0%. With so indirect a gap a real film also absorbs with a phonon's help, as silicon does, and could be far more efficient. That is as uncertain as the absorption near the edge.", "The shift exceeds the gap that it corrects, so the strength of the absorption near the edge is uncertain. Where that absorption is strong, the index is uncertain too, even at long wavelengths. In a magnet one shift for all transitions is crude, and those within an ion's own shell, which colour many such crystals, are missing. Its magnetic order, with its orbitals, has less symmetry than the given structure, and so adds to any difference between polarisations. Domains, or warmth, would average that part out. r²SCAN misplaces the f levels of Ce, so the transitions from or to them are unreliable.", "The remaining notes are on the crystal's structure and ground state.", "In its magnetic order, a distortion strains the crystal by up to 0.2% and shifts atoms by up to 0.02 Å, which is averaged out in the structure that is given."]}, "run_times": {"this_property": ["HSE06 single point with band energies (28 atoms, 16 k-points, bands at 4 k-points, spin-polarised): 62 min on 32 vCPUs (Intel Xeon).", "r²SCAN single point with independent-particle optics, with its SCF unconverged, 4 runs (28 atoms, 80 k-points, spin-polarised): from 8.8 min (1 k-point for the optics, 130 empty bands) to 14 min (210 empty bands) on 16 vCPUs (Intel Xeon), summing to 46 min.", "r²SCAN single point with independent-particle optics (28 atoms, 80 k-points, 210 empty bands, k·p interpolation between the k-points, spin-polarised): 90 min on 32 vCPUs (Intel Xeon).", "r²SCAN single point with independent-particle optics (28 atoms, 80 k-points, 1 k-point for the optics, 130 empty bands, spin-polarised): 48 min on 16 vCPUs (Intel Xeon).", "Together these used 106 vCPU-hours."]}}